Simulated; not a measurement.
{"formula": "TeO2", "space_group": "P4_12_12", "property": "dielectric response", "method": {"name": "r²SCAN perturbation theory, at 0 K", "program": "dft", "known_error": "In our tests against measurements, in r²SCAN, electronic permittivities of main-group and closed-shell compounds were typically 4% too high (65 crystals), and static ones from 20 to 40 were 16% off (20, mostly measured at room temperature)."}, "notes": ["The indices and the reflectance, at normal incidence, hold well below the gap and above the vibrations, and the polarisability is by Clausius and Mossotti's relation. A single permittivity is a mean over directions, and the single index and the reflectance follow from the mean electronic permittivity. The principal indices are listed lowest first, and the birefringence is their spread.", "Tensors have x along a and y in the plane of a and b, and a Born tensor is that of the atom at its site's listed position, with a row for each direction of the field.", "The listed frequencies are harmonic, at Γ and transverse, with each degenerate set given once. Stability away from Γ wasn't calculated.", "The static permittivity is for a cell that keeps its shape, so it leaves out any part from a piezoelectric strain.", "The values leave out spin–orbit coupling.", "The remaining notes are on the crystal's structure and ground state.", "The gap in r²SCAN is typically 20 to 30% too narrow, by our tests."], "values": {"static_permittivity": 21.2, "electronic_permittivity": 5.01, "ionic_permittivity": 16.1, "refractive_index": 2.24, "principal_refractive_indices": [2.19, 2.19, 2.332], "birefringence": 0.141, "reflectance_below_the_gap": 0.146, "electronic_polarisability_Å3_per_formula_unit": 6.17, "static_permittivity_tensor": [[19.6, 0, 0], [0, 19.6, 0], [0, 0, 24.3]], "electronic_permittivity_tensor": [[4.8, 0, 0], [0, 4.8, 0], [0, 0, 5.44]], "born_charges_e": [{"site": "Te", "mean": 4.84, "tensor": [[4.66, -1.64, 0.2], [-1.64, 4.66, -0.2], [0.92, -0.92, 5.18]]}, {"site": "O", "mean": -2.42, "tensor": [[-2.05, -0.82, -0.35], [-1.53, -2.61, -0.86], [-1.23, -1.17, -2.59]]}], "infrared_active_frequencies_cm-1": [80, 116, 173, 212, 261, 295, 315, 327, 332, 584, 634, 761], "permittivity_that_each_adds": [3.64, 0.7, 4.25, 1.39, 0.49, 2.31, 1.12, 0.3, 0.03, 1.03, 0.78, 0.12], "other_optical_frequencies_cm-1": [57, 130, 148, 155, 178, 213, 228, 285, 376, 400, 586, 641, 779], "highest_polar_longitudinal_frequency_cm-1": 800}, "measured": ["The measured highest Raman-active phonon that isn't an LO mode is 786 cm⁻¹, at 85 K, by Raman scattering, on a single crystal (quoted by Ceriotti et al., arXiv:0803.4056, 2008).", "The measured static permittivity is 25.75, along c, at 4 K or below, by microwave whispering-gallery resonance, on a single crystal (Holt et al., arXiv:2607.08668, 2026).", "The measured static permittivity is 20.9, in the basal plane, at 4 K or below, by microwave whispering-gallery resonance, on a single crystal (Holt et al., arXiv:2607.08668, 2026).", "The measured refractive index is 2.348, for light of 1,060 nm polarised along c (quoted by Tretiakov et al., Acta Physica Polonica A, 2015).", "The measured refractive index is 2.204, for light of 1,060 nm polarised in the basal plane (quoted by Tretiakov et al., Acta Physica Polonica A, 2015).", "A measured frequency includes anharmonicity, which a harmonic one leaves out, and a mode that the measurement doesn't see can lie higher.", "A static permittivity can change greatly with temperature where a phonon is soft.", "An index that is measured with visible or near-infrared light lies above its long-wavelength limit, and the more so the nearer the light is to the gap.", "Measured: electronic permittivity 5.38 (alpha, tetragonal paratellurite, single crystal, along c, 300 K, FT-IR reflectance).", "Measured: highest zone-centre phonon 786 cm⁻¹ (single crystal, 85 K, Raman scattering).", "Measured: refractive index 2.41 (paratellurite, single crystal).", "Measured: refractive index 2.27 (at 633 nm).", "Measured: size of the birefringence 0.16 (paratellurite, single crystal, at 589 nm).", "Measured: static permittivity 23.4 (single crystal, 298 K).", "Measured: static permittivity 23.44 (paratellurite, single crystal, 300 K)."], "structure": {"cell": {"a": 4.845, "c": 7.7}, "sites": [["Te", "4a", 0.0299, 0.0299, 0], ["O", "8b", 0.1392, 0.2618, 0.1841]], "relaxed_in": "r²SCAN", "starting_structure": "a measured one from the Crystallography Open Database"}, "ground_state": {"method": "r²SCAN", "program": "dft", "energy_above_hull_meV_per_atom": 0, "magnetic_order": "none"}, "notes_on_the_results": {"notes": ["Of the 16.1 that the ions add to the mean permittivity, 4.25 comes from the vibration at 173 cm⁻¹ (kinetic energy 62% Te and 38% O), 3.64 from that at 80 cm⁻¹ (78% Te and 22% O) and 2.31 from that at 295 cm⁻¹ (88% O and 12% Te). The polar vibrations' mean frequency, weighted by what each adds and taken over inverse squares, is 138 cm⁻¹.", "The lowest optical vibration's kinetic energy is 53% Te and 47% O, and the highest one's 95% O."]}, "run_times": {"this_property": ["r²SCAN DFPT Γ-point phonons, permittivity and Born charges with their ground state (12 atoms, 75 k-points, 144-point k-mesh for the field's response in a reduced basis): 4.7 min on 16 vCPUs (Intel Xeon)."]}}